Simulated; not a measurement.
{"formula": "Sr3Fe3N5", "space_group": "P-1", "property": "altermagnetism and spin splitting", "method": {"name": "r²SCAN", "program": "dft", "known_error": "Its classing of a given order agreed with a second analysis for all 137 antiferromagnets in our tests, so it is as sure as the calculated order and structure."}, "notes": ["These values belong to the calculated collinear order, which may well not be the real one, and another order would have others.", "The remaining notes are on the crystal's structure and ground state.", "r²SCAN can choose the wrong magnetic order, or give one to a crystal that really has none."], "caution": "The crystal's structure or ground state is in some doubt; see the notes after the results.", "structure": {"cell": {"a": 5.724, "b": 7.235, "c": 8.735, "alpha": 108.83, "beta": 104.74, "gamma": 94.99}, "sites": [["Sr", "2i", 0.1593, 0.179, 0.2074], ["Sr", "2i", 0.1667, 0.3665, 0.8774], ["Sr", "2i", 0.3041, 0.9153, 0.6092], ["Fe", "2i", 0.1887, 0.4586, 0.575], ["Fe", "2i", 0.4077, 0.6237, 0.2972], ["Fe", "2i", 0.411, 0.8269, 0.9779], ["N", "2i", 0.1273, 0.5598, 0.3819], ["N", "2i", 0.2584, 0.0301, 0.9119], ["N", "2i", 0.3042, 0.2124, 0.521], ["N", "2i", 0.2997, 0.7251, 0.1246], ["N", "2i", 0.4342, 0.6136, 0.7778]], "relaxed_in": "r²SCAN", "starting_structure": "a calculated one from the Materials Project"}, "values": {"is_altermagnet": false, "largest_spin_moment_within_a_sphere_μB": 3.04}, "ground_state": {"method": "r²SCAN", "program": "dft", "energy_above_hull_meV_per_atom": 0, "magnetic_order": "antiferromagnetic"}, "notes_on_the_results": {"notes": ["In the calculated order, spins are opposed in all of the Fe1–Fe1 pairs at 2.46 Å and in all of the Fe3–Fe3 pairs at 2.49 Å. An element's sites are numbered as they come in the structure. The real crystal's pattern can be another.", "It isn't an altermagnet, since an inversion takes one spin's atoms to the other's, which makes the two spins' bands the same at every k-point. None of the orders that were searched is one.", "The remaining notes are on the crystal's structure and ground state.", "Without a U, the gap in r²SCAN of a compound with moments on an open d shell can be several times too narrow."]}}